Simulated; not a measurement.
{"material": "amorphous SiO₂/largely crystalline HfO₂ with an oxide layer of 75% Al and 25% Y", "family": "dipole layers between amorphous silica and largely crystalline hafnia", "design": {"dopant": "Al", "codopant": "Y", "share": 25}, "added_cations_1e14_per_cm2": {"Al": 5.44, "Y": 1.81}, "method": "Learned potentials made this structure. NEP89 quenched the two films, and PET-MAD relaxed them, and then, with every mass set to 25 u, melted the middle of the stack at 5000 K, held it at 3200 K for 4.5 ps, cooled it to 1400 K in 9 ps and then to 100 K, and relaxed it. r²SCAN at 500 eV (PAW, Γ point, dipole correction) then relaxed it for up to 12 steps, towards 0.12 eV/Å. Atoms tagged 0 stayed where the potentials put them, and those tagged 2 moved as one body. The undoped stacks' and crystalline oxides' values were calculated beforehand in the DFT code, with the same PAW files. A threshold shift is the vacuum step of a blank, which is the same stack with a layer of HfO₂, less this stack's.", "check_against_measurements": "This method missed its check: for six elements, differences between mean shifts were 0.32 V off, where 0.25 was allowed and predicting no change gives 0.44. That supports a large change's direction, and not its size. The other quantities are unchecked. Measured with Al alone, in other stacks: +40 mV for each 10¹⁴/cm² (Suarez-Segovia et al., IEEE Electron Device Letters), and +0.12 V for 0.56 nm of its oxide (Zheng et al., IEEE Transactions on Electron Devices, 2022). Measured with Y alone, in other stacks: −0.14 V for 0.1 nm of its oxide, and −0.22 V for 0.7 nm (Zheng et al., IEEE Transactions on Electron Devices, 2022).", "limits": "There is no silicon channel, gate metal or fixed charge, and the layer was put at the interface by hand. The potentials have no explicit long-range electrostatics. PET-MAD's energies favour large dipoles more than r²SCAN's do, so it probably exaggerates differences between layers. The slab's free faces can set its gap. The melt's height is fixed by an assumed volume for each oxide, which the added thickness mostly repeats.", "note": "This is one small glass. Its step scatters from glass to glass by 0.6 to 1.2 V, depending on the layer, so only the mean of many is a prediction. A state's shares are as the DFT code divides it among the atoms, and another division would give other shares.", "zero_of_the_shifts": "The blank only adds HfO₂ to HfO₂, which should shift nothing, yet its vacuum step lies 0.26 ± 0.05 V from that of the stack with no layer, for an unknown cause. So the zero of these shifts is unsure by about that much, and those from the blank were mostly more negative than the measured ones. This layer's mean shift is negative from the blank and positive from the stack with no layer, so the calculation doesn't show which way it moves a threshold.", "threshold_shift_of_all_cells_V": {"mean": -0.074, "standard_error": 0.081, "cells": 128, "mean_from_the_stack_with_no_layer": 0.19}, "r2SCAN": {"vacuum_step_hafnia_less_silica_eV": -1.358, "slab_gap_eV": 3.977, "highest_filled_state_shares": {"O": 0.96, "Si": 0.0, "Hf": 0.03, "Al": 0.01, "Y": 0.0}, "lowest_empty_state_shares": {"O": 0.42, "Si": 0.0, "Hf": 0.56, "Al": 0.01, "Y": 0.01}, "threshold_shift_V": -0.162, "largest_force_left_eV_per_angstrom": 0.1, "dopants": {"Al": {"effective_coordination_number": 4.19, "oxygen_bond_angstrom": 1.791, "share_of_its_oxygens_on_Si": 0.24, "share_of_its_oxygens_on_Hf": 0.67}, "Y": {"effective_coordination_number": 4.58, "oxygen_bond_angstrom": 2.223, "share_of_its_oxygens_on_Si": 0.56, "share_of_its_oxygens_on_Hf": 0.44}}, "Si_O_Si_bridges": 40, "oxygens_on_one_Si": 16, "O_O_bonds": 0}, "structure_from_the_learned_potentials": {"cell_angstrom": [10.5, 10.5, 29.0], "elements": "O Si O Si O O O Si O O Si Si O O Si Si O Si O Si O O O O O O Si O O Si Si O Si O O O O O O O O O Si O Si Si Si Si O O O O O O O O Si Si O O O O Si Si O O Si O O O O Si O O Hf O Hf O O O O O O O Hf Hf O Hf O O O O O O O O O O O Hf O Hf O O O Hf Hf O Hf O Hf O O O O Hf O O O O O Hf Hf Hf O Hf O Hf O O O O O Hf Hf O Hf Hf Hf O Hf O Hf O Al O O O O O Al O O Al Al O O O Al O Y O Y Al", "tags": "10011010111001110001011000111001110010000001100101111000100010110011111012112111111111122212211122222221211122212221212122211111222121122221112211111111111111111111", "positions_angstrom": [[6.962, 1.989, 12.347], [8.084, 5.656, 6.686], [2.458, 1.23, 7.882], [1.067, 1.042, 12.17], [4.191, 6.273, 10.046], [4.621, 7.228, 5.591], [2.447, 3.126, 9.978], [8.967, 0.831, 7.27], [3.874, 6.959, 12.639], [4.073, 8.774, 10.672], [3.043, 3.108, 11.516], [7.81, 8.662, 6.887], [7.625, 8.585, 8.52], [8.319, 7.028, 10.591], [3.524, 7.308, 11.119], [5.342, 9.73, 10.4], [8.011, 5.58, 8.314], [2.859, 3.557, 5.853], [8.404, 7.239, 6.359], [0.305, 6.062, 14.922], [5.014, 1.647, 7.328], [10.095, 10.055, 15.248], [3.579, 1.216, 17.59], [6.356, 9.006, 6.255], [0.539, 3.223, 8.05], [4.599, 8.04, 8.054], [5.763, 1.996, 11.286], [9.291, 2.875, 15.039], [7.242, 6.131, 13.631], [5.016, 5.669, 6.005], [3.93, 6.607, 8.48], [6.668, 9.069, 11.053], [1.264, 7.393, 9.323], [2.639, 4.198, 12.652], [9.648, 1.973, 6.321], [4.716, 5.544, 7.583], [0.715, 0.764, 10.626], [10.43, 6.488, 9.038], [6.643, 5.344, 5.921], [5.637, 10.237, 8.844], [2.336, 6.854, 8.238], [2.965, 3.714, 7.464], [6.07, 1.26, 8.476], [4.655, 3.127, 11.582], [8.072, 7.454, 13.987], [10.417, 3.417, 6.532], [4.815, 8.59, 6.525], [8.163, 8.533, 11.202], [9.85, 0.458, 8.564], [8.49, 8.405, 12.776], [5.649, 9.634, 17.425], [1.132, 10.139, 12.919], [1.911, 7.233, 10.817], [3.967, 4.629, 5.258], [7.546, 1.38, 7.828], [0.984, 8.976, 9.13], [6.808, 0.394, 17.272], [3.644, 0.997, 6.74], [3.87, 9.921, 6.31], [9.304, 4.615, 6.301], [5.032, 0.543, 11.291], [1.226, 3.705, 5.549], [8.736, 6.854, 9.058], [0.074, 3.184, 14.118], [8.76, 9.914, 6.482], [3.258, 1.998, 5.493], [10.499, 10.13, 9.737], [7.66, 1.984, 17.492], [6.18, 2.244, 9.739], [0.13, 4.814, 13.853], [9.337, 9.465, 10.64], [2.073, 2.758, 8.416], [7.346, 8.338, 15.13], [3.2, 9.072, 21.92], [6.66, 2.646, 19.228], [2.421, 3.574, 17.353], [1.447, 7.958, 22.206], [1.279, 7.992, 20.058], [10.468, 2.137, 12.846], [4.822, 2.444, 20.065], [3.278, 9.677, 19.115], [5.065, 5.834, 15.569], [0.665, 1.411, 17.484], [2.694, 5.232, 15.353], [3.298, 1.169, 19.569], [3.107, 7.41, 19.314], [1.638, 2.235, 20.043], [10.198, 0.045, 23.309], [8.447, 4.143, 23.735], [4.946, 4.142, 23.742], [3.54, 8.763, 15.028], [8.449, 1.337, 23.684], [1.45, 9.397, 23.732], [6.501, 0.591, 19.01], [7.39, 4.547, 18.969], [8.466, 2.426, 20.115], [10.197, 9.073, 21.919], [8.446, 9.395, 23.734], [4.947, 6.585, 23.685], [3.199, 5.292, 23.311], [10.195, 1.295, 21.724], [3.2, 0.042, 23.311], [1.445, 6.586, 23.678], [6.892, 7.388, 18.291], [1.444, 1.338, 23.681], [10.37, 10.067, 17.201], [10.301, 1.86, 19.419], [2.169, 5.802, 18.459], [6.698, 0.043, 23.311], [3.2, 3.823, 21.92], [8.446, 2.707, 22.209], [10.259, 3.74, 18.474], [6.694, 3.824, 21.921], [3.199, 1.296, 21.729], [4.948, 9.394, 23.738], [1.454, 9.429, 14.713], [6.692, 6.546, 21.729], [4.601, 5.583, 19.156], [6.695, 9.074, 21.919], [3.739, 7.521, 17.44], [10.197, 6.545, 21.724], [8.446, 7.958, 22.208], [6.696, 5.292, 23.313], [3.581, 9.634, 16.967], [6.696, 3.492, 15.012], [8.214, 7.654, 16.789], [7.722, 5.729, 16.353], [3.585, 6.885, 14.563], [1.45, 4.144, 23.734], [3.199, 6.546, 21.727], [4.951, 1.336, 23.687], [8.391, 8.335, 20.14], [8.449, 6.584, 23.678], [3.889, 5.036, 17.267], [6.387, 6.044, 19.675], [10.199, 3.821, 21.919], [4.948, 7.956, 22.21], [1.449, 2.707, 22.207], [10.199, 5.292, 23.308], [2.517, 1.727, 12.197], [6.64, 9.121, 19.394], [6.216, 0.999, 15.806], [4.947, 2.706, 22.211], [6.696, 1.298, 21.727], [5.45, 2.642, 15.962], [1.541, 9.092, 16.904], [9.451, 7.04, 14.862], [2.493, 0.438, 15.515], [10.149, 10.333, 19.293], [1.417, 2.828, 14.94], [10.135, 8.576, 19.662], [1.422, 7.221, 14.532], [0.139, 5.36, 16.404], [2.808, 3.782, 14.343], [2.318, 1.976, 16.428], [5.135, 7.969, 20.099], [3.902, 2.776, 15.238], [8.099, 9.853, 17.333], [1.073, 4.648, 17.775], [5.34, 3.534, 17.486], [8.692, 3.923, 16.967], [9.827, 8.057, 17.92], [7.754, 1.599, 14.198], [6.631, 5.266, 15.014]]}, "structure_after_r2SCAN": {"cell_angstrom": [10.5, 10.5, 29.0], "elements": "O Si O Si O O O Si O O Si Si O O Si Si O Si O Si O O O O O O Si O O Si Si O Si O O O O O O O O O Si O Si Si Si Si O O O O O O O O Si Si O O O O Si Si O O Si O O O O Si O O Hf O Hf O O O O O O O Hf Hf O Hf O O O O O O O O O O O Hf O Hf O O O Hf Hf O Hf O Hf O O O O Hf O O O O O Hf Hf Hf O Hf O Hf O O O O O Hf Hf O Hf Hf Hf O Hf O Hf O Al O O O O O Al O O Al Al O O O Al O Y O Y Al", "tags": "10011010111001110001011000111001110010000001100101111000100010110011111012112111111111122212211122222221211122212221212122211111222121122221112211111111111111111111", "positions_angstrom": [[6.852, 1.915, 12.383], [8.084, 5.656, 6.686], [2.458, 1.23, 7.882], [0.931, 1.071, 12.16], [4.174, 6.259, 10.048], [4.621, 7.228, 5.591], [2.418, 3.103, 9.984], [8.967, 0.831, 7.27], [3.759, 6.944, 12.667], [4.059, 8.738, 10.675], [2.954, 3.092, 11.542], [7.81, 8.662, 6.887], [7.625, 8.585, 8.52], [8.293, 7.01, 10.574], [3.491, 7.282, 11.127], [5.305, 9.72, 10.386], [8.011, 5.58, 8.314], [2.859, 3.557, 5.853], [8.404, 7.239, 6.359], [-0.007, 5.993, 14.921], [5.014, 1.647, 7.328], [9.715, 10.024, 15.211], [3.174, 1.129, 17.585], [6.356, 9.006, 6.255], [0.539, 3.223, 8.05], [4.599, 8.04, 8.054], [5.677, 1.97, 11.294], [8.995, 2.785, 14.967], [6.97, 6.051, 13.593], [5.016, 5.669, 6.005], [3.93, 6.607, 8.48], [6.651, 9.09, 11.026], [1.259, 7.392, 9.318], [2.513, 4.202, 12.647], [9.648, 1.973, 6.321], [4.716, 5.544, 7.583], [0.695, 0.76, 10.603], [10.43, 6.488, 9.038], [6.643, 5.344, 5.921], [5.637, 10.237, 8.844], [2.336, 6.854, 8.238], [2.965, 3.714, 7.464], [6.07, 1.26, 8.476], [4.566, 3.091, 11.618], [7.802, 7.375, 13.945], [10.417, 3.417, 6.532], [4.815, 8.59, 6.525], [8.128, 8.508, 11.191], [9.85, 0.458, 8.564], [8.353, 8.314, 12.776], [5.26, 9.518, 17.38], [0.89, 10.176, 12.925], [1.882, 7.215, 10.813], [3.967, 4.629, 5.258], [7.546, 1.38, 7.828], [0.984, 8.976, 9.13], [6.407, 0.291, 17.244], [3.644, 0.997, 6.74], [3.87, 9.921, 6.31], [9.304, 4.615, 6.301], [4.936, 0.524, 11.267], [1.226, 3.705, 5.549], [8.735, 6.856, 9.05], [-0.22, 3.146, 14.063], [8.76, 9.914, 6.482], [3.258, 1.998, 5.493], [10.48, 10.113, 9.738], [7.295, 1.868, 17.468], [6.144, 2.226, 9.761], [-0.165, 4.775, 13.814], [9.334, 9.431, 10.663], [2.073, 2.758, 8.416], [7.026, 8.27, 15.052], [2.789, 8.935, 21.905], [6.258, 2.56, 19.189], [2.037, 3.489, 17.356], [1.037, 7.821, 22.19], [0.868, 7.894, 20.038], [10.309, 2.169, 12.749], [4.427, 2.329, 20.052], [2.903, 9.573, 19.098], [4.726, 5.74, 15.524], [0.268, 1.335, 17.458], [2.338, 5.186, 15.352], [2.895, 1.067, 19.555], [2.711, 7.334, 19.265], [1.228, 2.119, 20.03], [9.788, -0.092, 23.293], [8.036, 4.005, 23.719], [4.535, 4.005, 23.726], [3.168, 8.713, 15.012], [8.039, 1.2, 23.668], [1.039, 9.259, 23.717], [6.057, 0.493, 18.963], [6.998, 4.459, 18.942], [8.052, 2.32, 20.095], [9.786, 8.935, 21.904], [8.036, 9.257, 23.719], [4.537, 6.448, 23.669], [2.788, 5.155, 23.295], [9.784, 1.158, 21.708], [2.789, -0.096, 23.296], [1.034, 6.449, 23.662], [6.51, 7.308, 18.257], [1.033, 1.201, 23.666], [9.982, 9.994, 17.17], [9.891, 1.776, 19.393], [1.787, 5.714, 18.443], [6.287, -0.094, 23.295], [2.79, 3.685, 21.904], [8.035, 2.57, 22.193], [9.86, 3.658, 18.453], [6.283, 3.686, 21.906], [2.789, 1.158, 21.713], [4.538, 9.256, 23.722], [1.082, 9.366, 14.685], [6.282, 6.409, 21.713], [4.235, 5.511, 19.108], [6.285, 8.937, 21.903], [3.344, 7.432, 17.396], [9.787, 6.408, 21.709], [8.036, 7.821, 22.193], [6.286, 5.154, 23.297], [3.192, 9.566, 16.933], [6.403, 3.417, 15.044], [7.832, 7.584, 16.748], [7.36, 5.651, 16.329], [3.261, 6.836, 14.551], [1.04, 4.007, 23.719], [2.788, 6.408, 21.712], [4.54, 1.199, 23.671], [7.987, 8.231, 20.121], [8.038, 6.446, 23.663], [3.506, 4.936, 17.238], [6.013, 5.962, 19.64], [9.788, 3.683, 21.904], [4.537, 7.818, 22.194], [1.039, 2.57, 22.192], [9.788, 5.155, 23.292], [2.395, 1.731, 12.248], [6.232, 9.024, 19.374], [5.818, 0.913, 15.794], [4.536, 2.568, 22.196], [6.286, 1.16, 21.711], [5.123, 2.579, 15.948], [1.146, 9.013, 16.876], [9.135, 6.965, 14.883], [2.099, 0.376, 15.506], [9.745, 10.242, 19.265], [1.107, 2.8, 14.916], [9.73, 8.484, 19.637], [1.096, 7.157, 14.498], [-0.21, 5.264, 16.382], [2.513, 3.744, 14.334], [1.94, 1.914, 16.414], [4.745, 7.869, 20.079], [3.57, 2.742, 15.259], [7.708, 9.763, 17.291], [0.688, 4.564, 17.774], [4.972, 3.429, 17.486], [8.317, 3.833, 16.915], [9.427, 7.978, 17.892], [7.468, 1.439, 14.264], [6.303, 5.197, 14.965]]}, "run_times": ["melt and quench of 2 cells with the learned potential PET-MAD, 64 runs (164 atoms): 2,008 to 5,995 s each on 4 vCPUs (AMD EPYC, Intel Xeon).", "r²SCAN relaxation, 128 runs (164 atoms): 88 to 833 s each on 16 vCPUs (AMD EPYC, Intel Xeon).", "HSE06 single point, 4 runs (164 atoms): 411 to 614 s each on 16 vCPUs (AMD EPYC)."]}